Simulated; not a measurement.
{"formula": "Fe2Ni8Sn", "space_group": "C2/m", "property": "Bader charges", "method": {"name": "r²SCAN, with Bader's analysis of the density", "program": "our DFT code", "known_error": "In our tests on over 100 crystals, our DFT code's and VASP's mean charges of an element differed by 0.01 e in the median, and by about 0.3 e at most, in perchlorates, where our DFT code's match a calculation with all the electrons."}, "notes": ["Sites are numbered by element in the order of the structure's list, and are given only where an element's atoms differ by 0.05 e or more.", "A Bader charge is not an oxidation state: in a salt it's usually smaller, and in an alloy it also counts how the atoms share the space.", "Our own script averages the atoms' charges, and gives any maximum of the density on a bond between two like atoms of a non-metal or metalloid to those atoms.", "Electrons between the atoms, as in an electride, count as an atom's unless the density has a maximum there.", "The values leave out spin–orbit coupling.", "The remaining notes are on the crystal's structure and ground state.", "r²SCAN puts the magnetic metals Cr, Fe and Co too low in energy beside many of their compounds, so one that has been made can seem unstable, most of all where that element is among its competing phases.", "r²SCAN can give a metal moments that are too large, or that the real one lacks, and can choose the wrong order."], "structure": {"cell": {"a": 12.897, "b": 3.6, "c": 5.697, "beta": 105.81}, "sites": [["Fe", "4i", 0.2742, 0, 0.352], ["Ni", "4i", 0.0951, 0, 0.4669], ["Ni", "4i", 0.1852, 0, 0.9104], ["Ni", "4i", 0.3547, 0, 0.801], ["Ni", "4i", 0.4522, 0, 0.2857], ["Sn", "2a", 0, 0, 0]], "relaxed_in": "r²SCAN", "starting_structure": "a calculated one from the Alexandria database"}, "values": {"mean_charges_e": {"Fe": 0.46, "Ni": -0.18, "Sn": 0.48}, "charges_of_unlike_sites_e": {"Ni1": -0.15, "Ni2": -0.18, "Ni3": -0.22, "Ni4": -0.16}, "mean_basin_volumes_Å3": {"Fe": 10.4, "Ni": 11.4, "Sn": 15.0}}, "ground_state": {"method": "r²SCAN", "program": "our DFT code", "energy_above_hull_meV_per_atom": 78, "magnetic_order": "ferromagnetic"}, "run_times": {"this_property": ["Our DFT code, r²SCAN single point with Bader charges (11 atoms, 768 k-points, spin-polarised): 1.7 min on 16 vCPUs (AMD EPYC)."]}}